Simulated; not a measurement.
{"formula": "Ba2Rh3IrSn4", "space_group": "P-4m2", "property": "orbital make-up of the electronic states", "method": {"name": "r²SCAN, with Löwdin's projections of the states", "program": "our DFT code", "known_error": "In our tests on 61 crystals, our DFT code and VASP agreed within 0.05 eV on a centre and 1 point on a share nine times in ten, but another choice of orbitals often changes a share by 10 to 60% of itself, and typically moves a centre by 0.1 eV, or by 0.3 for an early metal's d and 0.7 for a metal's p."}, "notes": ["Our DFT code projects the states on free atoms' orbitals, made orthogonal by Löwdin's method, and our own script averages over energy, so counts and shares are approximate.", "A shell's centre is the mean energy of the middle 80% of its filled states, over all its element's atoms, and its marks are the means around their 10% and 90% points. Its count includes its share of the bonds, so a formally empty shell has one too.", "Energies are from the Fermi level, and states are counted down to −12 eV, or −17 for Ba 5p, Sn 5s and Sn 5p. A shell may have gaps between its marks, so its centre is a mean and needn't be a level. Weight in a distant band can pull a mark far out, and the centre too.", "Densities of states are of both spins, and are converged to about 5%, except beside narrow peaks and in dips. Those at the Fermi level are averaged over about 0.1 eV, so beside a steep edge they take in its tail.", "The rest of the states lies in shells that aren't named, such as most elements' outer s, or in no orbital, as between the atoms. Most metals' empty p shells aren't projected on, so their neighbours' counts and shares take in part of that weight.", "The empty d shell of Ba is projected on for the shares, and not for the counts.", "The d shell of Ba is wide enough to take in part of the neighbours' states, so its weight at the Fermi level can be too high.", "These states are calculated without spin–orbit coupling, which would split Ba 5p, Ir 5d and Sn 5p."], "values": {"filled_shells": {"Ba 5p": {"electrons_per_atom": 6.0, "centre_eV": -13.33, "lower_mark_eV": -13.5, "upper_mark_eV": -12.3}, "Rh 4d": {"electrons_per_atom": 8.6, "centre_eV": -2.23, "lower_mark_eV": -3.8, "upper_mark_eV": -1.1}, "Ir 5d": {"electrons_per_atom": 8.3, "centre_eV": -2.54, "lower_mark_eV": -4.1, "upper_mark_eV": -1.4}, "Sn 5s": {"electrons_per_atom": 1.5, "centre_eV": -7.68, "lower_mark_eV": -9.1, "upper_mark_eV": -3.1}, "Sn 5p": {"electrons_per_atom": 2.8, "centre_eV": -3.03, "lower_mark_eV": -6.1, "upper_mark_eV": -0.6}}, "states_at_the_fermi_level_per_eV_per_atom": 0.6, "mean_states_per_eV_per_atom_in_ranges_from_the_fermi_level": {"−1.5 to 0 eV": 0.6, "−0.3 to 0 eV": 0.51, "0 to 0.3 eV": 0.71, "0 to 1.5 eV": 0.55}, "shares_at_the_fermi_level_percent": {"Sn 5p": 34, "Rh 4d": 32, "Ba 5d": 16, "Ir 5d": 8, "Sn 5s": 3, "the rest": 7}, "states_at_the_fermi_level_per_eV_per_atom_of_its_element": {"Ba 5d": 0.48, "Rh 4d": 0.63, "Ir 5d": 0.49, "Sn 5s": 0.051, "Sn 5p": 0.51}}, "structure": {"cell": {"a": 4.604, "c": 10.995}, "sites": [["Ba", "2g", 0, 0.5, 0.2458], ["Rh", "1a", 0, 0, 0], ["Rh", "2g", 0, 0.5, 0.6268], ["Ir", "1b", 0.5, 0.5, 0], ["Sn", "1c", 0.5, 0.5, 0.5], ["Sn", "1d", 0, 0, 0.5], ["Sn", "2g", 0, 0.5, 0.8776]], "relaxed_in": "r²SCAN", "starting_structure": "a calculated one from the Alexandria database"}, "ground_state": {"method": "r²SCAN", "program": "our DFT code", "energy_above_hull_meV_per_atom": 23, "magnetic_order": "none"}, "notes_on_the_results": {"notes": ["Within 1.5 eV of the Fermi level the density of states, per eV and atom and averaged over about 0.1 eV, is highest (1.05) at the lower end of that range. Within 1.5 eV of the Fermi level it is lowest (0.39) at +1.40 eV."]}, "run_times": {"this_property": ["Our DFT code, r²SCAN single point with density of states, 2 runs (10 atoms, 256 k-points, 1,176-point k-mesh for the density of states): 34 to 41 s each on 16 vCPUs (AMD EPYC).", "Of these, the runs added for the analysis of the shells (methods run: r²SCAN) used 9.1 vCPU-minutes.", "Of these, the runs added for the analysis of the Fermi level (methods run: r²SCAN) used 11 vCPU-minutes.", "A calculation may also rest on runs that weren't added for it."]}}